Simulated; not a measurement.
{"formula": "CuSCN", "space_group": "Pbca", "property": "the gap in a hybrid made for molecules, with unscreened exchange at long range", "method": {"name": "a long-range corrected hybrid, starting from the crystal as relaxed in r²SCAN", "program": "dft", "settings": {"hybrid": "LC-wPBE"}, "run_in": "LC-ωPBE", "as_run": ["The DFT code calculated the crystal as relaxed in r²SCAN, with no atom moved, in LC-ωPBE, which has no exact exchange at short range and 100% at long range, on PBE."], "in_general": "CAM-B3LYP (Yanai et al., 2004) and LC-ωPBE (Vydrov and Scuseria, 2006) lack a crystal's screening. Spin–orbit coupling and zero-point motion are left out. Allowing for those, in our tests CAM-B3LYP's gaps were 1 to 3 eV too wide in semiconductors and main-group oxides, and LC-ωPBE's 4 to 5, reaching 5 and 7 with partly filled d shells. CAM-B3LYP was within about 1 eV in alkali halides and alkaline-earth fluorides. The DFT code gives the levels and the moments. Our own scripts find the band edges, taking levels between the k-mesh's points from a like hybrid of shorter range."}, "notes": ["The DFT code calculated the crystal as relaxed in r²SCAN, with no atom moved, in LC-ωPBE, which has no exact exchange at short range and 100% at long range, on PBE."], "structure": {"cell": {"a": 6.581, "b": 10.969, "c": 7.146}, "sites": [["Cu", "8c", 0.1411, 0.1858, 0.1534], ["C", "8c", 0.1379, 0.5755, 0.7956], ["N", "8c", 0.1186, 0.0221, 0.2336], ["S", "8c", 0.1698, 0.7149, 0.8814]], "relaxed_in": "r²SCAN", "starting_structure": "a calculated one from the Materials Project"}, "values": {"band_gap_by_LC-ωPBE_in_eV": 8.65}, "notes_on_the_results": {"notes": ["Band gap (LC-ωPBE): 8.65 eV, indirect, from Γ to a point near k = (0, 0.5, 0.41). The least direct gap is 8.74 eV, at Γ. r²SCAN's own gap is 2.59 eV, and its least direct gap is 2.69 eV. Here k is in the reciprocal axes of the conventional cell."]}, "run_times": {"this_calculation": ["LC-ωPBE single point (32 atoms, 24 k-points): 2.6 min on 32 vCPUs (Intel Xeon).", "The DFT code, double-range-separated hybrid single point with band energies (32 atoms, 24 k-points, bands at 5 k-points): 3.8 min on 32 vCPUs (Intel Xeon).", "Together these used 3.4 vCPU-hours."]}}